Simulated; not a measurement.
{"formula": "SiC", "crystal": "3C-SiC", "space_group": "F-43m", "property": "how much a point defect lowers the lattice thermal conductivity", "of": {"defect": "Ga on C's site", "site": "4c (0.25, 0.25, 0.25)", "charge": 2, "unpaired_electrons": 3, "guest's_distance_from_that_site_in_r²SCAN_Å": 0.0, "masses_amu": {"Ga": 69.7, "C": 12.0}, "1e20_per_cm3_as_percent_of_the_atoms": 0.1}, "series": ["Defects on C's site in 3C-SiC, at a charge of +2, as scatterers of heat", "Ga on C's site in 3C-SiC, at each charge, as a scatterer of heat", "Ga on C's site in different crystals, at a charge of +2, as a scatterer of heat"], "method": {"programs": "VASP 6.6.1 for the forces, phono3py 4.13 for three-phonon scattering and the Boltzmann equation, FourPhonon 1.3 for four-phonon scattering, and our own scripts for the sum over the three lowest branches, isotope scattering (by Tamura's formula), relaxations, force constants and T-matrix", "steps": ["The defect's spin and starting structure were taken from a separate search of ours in VASP, among several structures. By that search's energies in r²SCAN, set against HSE06's band edges, this is its stable charge for Fermi levels from 0.13 to 0.86 eV above the valence-band top, in a gap of 2.23 eV.", "It was relaxed in r²SCAN in supercells of 64 and 216 sites, and from r²SCAN's structure in HSE06 and in PBEsol in 64, each at that method's own lattice constants, in a uniform background charge, with its spin held. Since one k-point can distort a defect in the small supercell, r²SCAN relaxed it there with 4 symmetric ones, and the force that one alone then leaves was taken out of the other two methods' relaxations. Its distances and stretching constants are given for the large supercell in r²SCAN, and for the small one in the other two. ", "In each of those, force constants were calculated for the guest and its first neighbours, and for any far-moved or spin-bearing atoms and their neighbours, by moves of ±0.02 Å, with symmetry used for equivalent atoms. HSE06 and PBEsol take the change from the small supercell to the large one from r²SCAN. Further out, to about 8 Å, the change in the force constants comes from the defect's strain and the pure crystal's third-order constants.", "Each phonon's rate of scattering is the T-matrix's, which holds to all orders for one defect in an endless crystal (after Mingo and others, 2010). It's averaged over the defect's orientations, multiplied by the concentration, and added to the phonon's other rates. A rate that is given for a frequency is a weighted mean over the phonons within about 12% of it, each scaled to it as the fourth power (or within about 20% and as the square, for the pure crystal's). So near a sharp resonance it can be far from the rate at that very frequency. Mass and bonds interfere, so their separate parts don't add up to the whole. A resonance here is a frequency at which one scattering channel's phase shift rises through an odd multiple of π/2, where that channel scatters as strongly as it can. It may be sharp or very broad, and is counted only if the shift goes on by at least 0.1π before it falls back. The shifts are found with the crystal's spectrum smoothed over about 0.2% of its highest frequency, so a resonance that needs a sharper feature of that spectrum, such as a flat band's edge, isn't counted. In 200 tests on coarser grids of frequencies and wavevectors, 96% gave the same result within 3%. In the others the lowest resonance moved by up to 60%, or was found on only one grid.", "The pure crystal was relaxed in each method, at 0 K and with no thermal expansion. HSE06's was relaxed in r²SCAN with the hybrid's change in the forces and stress added, as found in a supercell of 64 atoms.", "Its harmonic force constants come from moving each atom by ±0.02 Å, in r²SCAN in a supercell of 216 atoms. HSE06's and PBEsol's are those, plus the method's own difference from r²SCAN in 64 atoms. Each supercell has one k-point, away from Γ, and a cutoff of 420 eV. The dipoles' long-range part has VASP's Born charges in PBEsol, and the electronic permittivity in r²SCAN from our DFT code. It's multiplied by 1.02 in HSE06 and 0.92 in PBEsol, as fitted to their distant force constants.", "Its third- and fourth-order constants were fitted to the forces in small, randomly shaken supercells, in r²SCAN and in PBEsol. HSE06 has no fit of its own. It takes r²SCAN's, with the third order multiplied by 1.02, the ratio of the two methods' cubic forces in one shaken supercell.", "The conductivity is the lattice's alone, with three-phonon, four-phonon and natural isotope scattering, and is a mean over directions unless one is named. Relaxation times were summed over a mesh of 29,791 wavevectors, except in the three lowest branches, which our own script summed over 6,000 distinct ones that crowd towards Γ. There the three- and four-phonon rates are interpolated, with the three-phonon ones near Γ calculated on meshes two and four times as fine. For longer waves than were calculated, both are taken to fall as the square of the frequency. What the full solution of the Boltzmann equation adds to the relaxation times' result was taken from a mesh of 9,261 wavevectors, and the tunnelling between branches was added."], "known_error": "This method missed our pass mark against measurements at 300 K. For 11 impurities that give few free carriers, r²SCAN's added thermal resistivity is typically off by a factor of 1.6, either way, where the mark was 1.5. The worst three are off by 2.5 to 3, and the conductivity itself typically by 22%. Of 21 pairs of their samples that differ clearly, 15 are in the right order. A twelfth impurity gave no result. It's much worse for dopants that give free carriers. For five in Si, 3C-SiC and GaN, the measured added resistivity is typically four times r²SCAN's, and can be far more, probably because the carriers' own scattering is left out. So these values aren't those of a crystal with that many free carriers. The change in the force constants is cut off beyond the nearest atoms, in every method alike. Against r²SCAN's own forces for a frozen sound wave, on ten dopants, that put the bonds' part of the scattering off by about 10% in the middle of the acoustic band, and by a typical factor of 1.5 (2.7 at worst) at the lowest frequencies tested, either way. Against published calculations of 12 defects, r²SCAN's added resistivity is within 40% for nine. For three shallow dopants it's about two to four times smaller than theirs, which we haven't explained."}, "results": {"r²SCAN": {"mean_conductivity_at_300_K_without_free_carriers_W_per_m_K": {"pure": 477, "1e17 per cm³": 473, "1e18 per cm³": 449, "1e19 per cm³": 359, "1e20 per cm³": 186, "1e21 per cm³": 59.5}, "defects_per_cm3_that_lower_it_by": {"a tenth": 2.2e+18, "half": 5.1e+19}, "with_1e20_defects_per_cm3": {"fall_at_300_K_percent": 61, "added_thermal_resistivity_at_300_K_m_K_per_kW": 3.3, "conductivity_at_300_K_with_part_of_the_scattering_W_per_m_K": {"the change of mass alone": 220, "the change of the bonds alone": 248}, "other_conductivities_W_per_m_K": {"at 200 K": {"pure": 921, "with_defects": 258}, "at 400 K": {"pure": 317, "with_defects": 149}, "at 600 K": {"pure": 190, "with_defects": 108}, "with boundaries that limit free paths to 20 nm, at 300 K": {"pure": 37.9, "with_defects": 28.6}, "with boundaries that limit free paths to 100 nm, at 300 K": {"pure": 115, "with_defects": 60.9}, "with boundaries that limit free paths to 1000 nm, at 300 K": {"pure": 282, "with_defects": 98.8}}, "below_which_half_of_the_heat_is_carried_by_relaxation_times_at_300_K": {"frequency_THz": {"pure": 5.7}, "free_path_nm": {"pure": 470}}, "mean_scattering_rates_of_phonons_at_300_K_per_ns": {"2 THz": {"by_the_defects": 0.69, "by_their_mass_alone": 0.32, "by_their_bonds_alone": 0.2, "in_the_pure_crystal": 1.9}, "3 THz": {"by_the_defects": 8.2, "by_their_mass_alone": 2.1, "by_their_bonds_alone": 1.1, "in_the_pure_crystal": 9.2}, "4 THz": {"by_the_defects": 390, "by_their_mass_alone": 9.7, "by_their_bonds_alone": 4.1, "in_the_pure_crystal": 8.1}, "6 THz": {"by_the_defects": 60, "by_their_mass_alone": 160, "by_their_bonds_alone": 84, "in_the_pure_crystal": 25}, "8 THz": {"by_the_defects": 120, "by_their_mass_alone": 120, "by_their_bonds_alone": 160, "in_the_pure_crystal": 28}, "12 THz": {"by_the_defects": 120, "by_their_mass_alone": 57, "by_their_bonds_alone": 100, "in_the_pure_crystal": 100}}}, "lowest_resonance": {"frequency_THz": 4.2}, "the_guest's_neighbours": [{"to": "4 Si", "distance_Å": 2.24, "stretching_constant_eV_per_Å2": 10.9}], "C's_neighbours_in_the_pure_crystal": [{"to": "4 Si", "distance_Å": 1.89, "stretching_constant_eV_per_Å2": 10.0}], "principal_stiffnesses_against_moving_that_atom_alone_eV_per_Å2": {"Ga": [16.0, 16.0, 16.0], "C in the pure crystal": [25.4, 25.4, 25.4]}}, "HSE06": {"mean_conductivity_at_300_K_without_free_carriers_W_per_m_K": {"pure": 517, "1e17 per cm³": 512, "1e18 per cm³": 485, "1e19 per cm³": 383, "1e20 per cm³": 190, "1e21 per cm³": 58.9}, "defects_per_cm3_that_lower_it_by": {"a tenth": 2e+18, "half": 4.5e+19}, "with_1e20_defects_per_cm3": {"fall_at_300_K_percent": 63, "added_thermal_resistivity_at_300_K_m_K_per_kW": 3.3, "conductivity_at_300_K_with_part_of_the_scattering_W_per_m_K": {"the change of mass alone": 230, "the change of the bonds alone": 251}, "other_conductivities_W_per_m_K": {"at 200 K": {"pure": 986, "with_defects": 259}, "at 400 K": {"pure": 344, "with_defects": 154}, "at 600 K": {"pure": 207, "with_defects": 113}, "with boundaries that limit free paths to 20 nm, at 300 K": {"pure": 39.1, "with_defects": 29.3}, "with boundaries that limit free paths to 100 nm, at 300 K": {"pure": 121, "with_defects": 62.6}, "with boundaries that limit free paths to 1000 nm, at 300 K": {"pure": 305, "with_defects": 102}}, "below_which_half_of_the_heat_is_carried_by_relaxation_times_at_300_K": {"frequency_THz": {"pure": 5.8}, "free_path_nm": {"pure": 510}}, "mean_scattering_rates_of_phonons_at_300_K_per_ns": {"2 THz": {"by_the_defects": 0.76, "by_their_mass_alone": 0.32, "by_their_bonds_alone": 0.23, "in_the_pure_crystal": 1.9}, "3 THz": {"by_the_defects": 10, "by_their_mass_alone": 2.1, "by_their_bonds_alone": 1.3, "in_the_pure_crystal": 8.5}, "4 THz": {"by_the_defects": 560, "by_their_mass_alone": 9.7, "by_their_bonds_alone": 4.9, "in_the_pure_crystal": 7.4}, "6 THz": {"by_the_defects": 55, "by_their_mass_alone": 160, "by_their_bonds_alone": 150, "in_the_pure_crystal": 22}, "8 THz": {"by_the_defects": 130, "by_their_mass_alone": 120, "by_their_bonds_alone": 150, "in_the_pure_crystal": 28}, "12 THz": {"by_the_defects": 130, "by_their_mass_alone": 55, "by_their_bonds_alone": 110, "in_the_pure_crystal": 91}}}, "lowest_resonance": {"frequency_THz": 4.1}, "the_guest's_neighbours": [{"to": "4 Si", "distance_Å": 2.25, "stretching_constant_eV_per_Å2": 11.4}], "C's_neighbours_in_the_pure_crystal": [{"to": "4 Si", "distance_Å": 1.88, "stretching_constant_eV_per_Å2": 10.5}], "principal_stiffnesses_against_moving_that_atom_alone_eV_per_Å2": {"Ga": [15.6, 15.6, 15.7], "C in the pure crystal": [26.1, 26.1, 26.1]}}, "PBEsol": {"mean_conductivity_at_300_K_without_free_carriers_W_per_m_K": {"pure": 463, "1e17 per cm³": 458, "1e18 per cm³": 434, "1e19 per cm³": 345, "1e20 per cm³": 173, "1e21 per cm³": 54.4}, "defects_per_cm3_that_lower_it_by": {"a tenth": 2e+18, "half": 4.7e+19}, "with_1e20_defects_per_cm3": {"fall_at_300_K_percent": 63, "added_thermal_resistivity_at_300_K_m_K_per_kW": 3.6, "conductivity_at_300_K_with_part_of_the_scattering_W_per_m_K": {"the change of mass alone": 209, "the change of the bonds alone": 227}, "other_conductivities_W_per_m_K": {"at 200 K": {"pure": 892, "with_defects": 239}, "at 400 K": {"pure": 306, "with_defects": 138}, "at 600 K": {"pure": 182, "with_defects": 101}, "with boundaries that limit free paths to 20 nm, at 300 K": {"pure": 37.5, "with_defects": 28.1}, "with boundaries that limit free paths to 100 nm, at 300 K": {"pure": 113, "with_defects": 59.6}, "with boundaries that limit free paths to 1000 nm, at 300 K": {"pure": 279, "with_defects": 96.2}}, "below_which_half_of_the_heat_is_carried_by_relaxation_times_at_300_K": {"frequency_THz": {"pure": 5.5}, "free_path_nm": {"pure": 510}}, "mean_scattering_rates_of_phonons_at_300_K_per_ns": {"2 THz": {"by_the_defects": 0.92, "by_their_mass_alone": 0.37, "by_their_bonds_alone": 0.27, "in_the_pure_crystal": 2.6}, "3 THz": {"by_the_defects": 16, "by_their_mass_alone": 2.5, "by_their_bonds_alone": 1.5, "in_the_pure_crystal": 8.7}, "4 THz": {"by_the_defects": 570, "by_their_mass_alone": 13, "by_their_bonds_alone": 6.0, "in_the_pure_crystal": 7.2}, "6 THz": {"by_the_defects": 55, "by_their_mass_alone": 190, "by_their_bonds_alone": 210, "in_the_pure_crystal": 25}, "8 THz": {"by_the_defects": 130, "by_their_mass_alone": 93, "by_their_bonds_alone": 150, "in_the_pure_crystal": 32}, "12 THz": {"by_the_defects": 150, "by_their_mass_alone": 63, "by_their_bonds_alone": 110, "in_the_pure_crystal": 100}}}, "lowest_resonance": {"frequency_THz": 3.9}, "the_guest's_neighbours": [{"to": "4 Si", "distance_Å": 2.25, "stretching_constant_eV_per_Å2": 10.8}], "C's_neighbours_in_the_pure_crystal": [{"to": "4 Si", "distance_Å": 1.89, "stretching_constant_eV_per_Å2": 10.1}], "principal_stiffnesses_against_moving_that_atom_alone_eV_per_Å2": {"Ga": [14.8, 14.8, 14.8], "C in the pure crystal": [24.3, 24.3, 24.3]}}}, "agreement": "At 300 K, 1e20 of these defects per cm³ lower the mean conductivity by 61% in r²SCAN, 63% in HSE06 and 63% in PBEsol. So the methods agree closely on the added resistivity, whose largest value is 1.11 times the smallest. Beside that of the C that it replaces, the guest's mean stiffness is 37% lower in r²SCAN, 40% lower in HSE06 and 39% lower in PBEsol. In every method the changes of mass and of the bonds scatter about equally. The lowest resonance is at 4.2 THz in r²SCAN, 4.1 THz in HSE06 and 3.9 THz in PBEsol.", "structure": {"host": {"cell_in_Å": {"r²SCAN": {"a": 4.354}, "HSE06": {"a": 4.344}, "PBEsol": {"a": 4.358}}, "sites_in_r²SCAN": [["Si", "4a", 0.0, 0.0, 0.0], ["C", "4c", 0.25, 0.25, 0.25]], "starting_structure": "a measured one from the Crystallography Open Database"}, "the_guest's_place_in_r²SCAN_as_fractions_of_the_cell": [0.25, 0.25, 0.25], "nearby_atoms_in_r²SCAN_in_Å_from_the_guest_with_x_along_a_and_y_in_the_plane_of_a_and_b": [["Ga", 0.0, 0.0, 0.0], ["Si", -1.29, -1.29, -1.3], ["Si", 1.3, -1.29, 1.29], ["Si", -1.29, 1.3, 1.29], ["Si", 1.3, 1.3, -1.3], ["C", 2.22, 2.22, 0.01], ["C", -2.22, -2.22, 0.01], ["C", -2.22, 0.01, -2.23], ["C", -0.01, 2.22, -2.22], ["C", 2.22, 0.01, 2.22], ["C", -0.01, -2.22, 2.22], ["C", 2.22, -2.22, -0.01], ["C", 0.01, -2.22, -2.23], ["C", 2.22, -0.01, -2.22], ["C", -2.22, 2.22, -0.01], ["C", -2.22, -0.01, 2.22], ["C", 0.01, 2.22, 2.22]]}, "notes": {"on all the methods": ["These values are for this defect alone, spread at random, with no clusters or precipitates. The higher concentrations may be far more than the crystal can dissolve.", "A charged defect comes with free carriers or with other defects that balance its charge, and their own scattering is left out, as is any heat that carriers conduct. For a shallow dopant, the free carriers can scatter more than the dopant does.", "The charge's pull on the ions is included only within the supercell. In 16 tests in r²SCAN, carrying it on to 11 Å by Coulomb's law typically raised the added resistivity by about 10% (from −4 to +21%), so it's probably a little low here, unless other charges screen that pull. The rates at the lowest frequencies typically rose by half, and at most nearly threefold, while some others fell. In 56 more tests it moved the lowest resonance by over 10% in about a tenth, and at most by a factor of two.", "Scattering by the defect's spin, or by its hopping between equivalent distortions, is left out.", "In r²SCAN the defect has less symmetry in the small supercell than in the large one. So where HSE06 and PBEsol split neighbours or stiffnesses that are alike in r²SCAN, that's probably their small supercell's doing.", "Spin–orbit coupling is left out.", "In r²SCAN, the added resistivity at 1e20 per cm³ changes by 5.9% without the finest mesh of wavevectors, by relaxation times.", "In the small supercell, one k-point leaves a force of up to 0.15 eV/Å in r²SCAN on the structure that was relaxed with several. So the defect feels its periodic images strongly there, and the other methods' differences from r²SCAN are less sure.", "The pure crystal's own force constants and scattering rates were calculated once beforehand, in 93 core-hours, which the runs below leave out.", "VASP prints its BRMIX warning once in a charged cell's first, rough run, since that starts from neutral atoms' density. That one is harmless."]}, "run_times": ["r²SCAN relaxation in VASP, 2 runs (64 to 216 atoms): 546 to 3,351 s each on 32 vCPUs (AMD EPYC, Intel Xeon).", "r²SCAN relaxation in VASP (64 atoms): 342 s on 16 vCPUs (AMD EPYC).", "r²SCAN force constants in VASP (64 atoms): 945 s on 16 vCPUs (AMD EPYC).", "the change in the force constants, and the supercell's stability, 4 runs: 2 s each on 4 vCPUs (AMD EPYC, Intel Xeon).", "r²SCAN force constants in VASP, 3 runs (216 atoms): 1,214 to 2,064 s each on 32 vCPUs (AMD EPYC, Intel Xeon).", "the T-matrix, and the Boltzmann equation in phono3py, 3 runs: 286 to 506 s each on 16 vCPUs (AMD EPYC, Intel Xeon).", "the scattering's phase shifts, for any resonances, 3 runs: 63 to 87 s each on 16 vCPUs (AMD EPYC).", "HSE06 relaxation in VASP (64 atoms): 463 s on 16 vCPUs (AMD EPYC).", "HSE06 single point, with the orbitals' phases, in VASP (64 atoms): 210 s on 16 vCPUs (Intel Xeon).", "HSE06 force constants in VASP, 2 runs (64 atoms): 1,745 to 2,641 s each on 16 vCPUs (AMD EPYC).", "PBEsol relaxation in VASP (64 atoms): 55 s on 16 vCPUs (Intel Xeon).", "PBEsol force constants in VASP (64 atoms): 608 s on 16 vCPUs (AMD EPYC)."]}